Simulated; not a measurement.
{"formula": "BaSrHfS4", "space_group": "I4mm", "property": "lattice thermal conductivity", "of": {"temperature_K": 300}, "method": {"name": "harmonic phonons by finite displacements in r²SCAN+rVV10", "program": "Our DFT code for the forces and phonopy 4.13 for the interpolation, with our own scripts for the force constants and sums", "known_error": "In our tests of r²SCAN, 11 of 136 crystals with a measured structure had an imaginary mode, and in 7 crystals whose lowest mode was at 20i to 73i cm⁻¹, VASP's lay within 9 cm⁻¹ of it."}, "notes": ["Wavevectors q are in the reciprocal axes of the conventional cell.", "The values leave out spin–orbit coupling."], "caution": "The crystal's structure or ground state is in some doubt; see the notes after the results.", "values": {"conductivity_W_per_m_K": null}, "structure": {"cell": {"a": 4.899, "c": 15.404}, "sites": [["Ba", "2a", 0, 0, 0], ["Sr", "2a", 0, 0, 0.2834], ["Hf", "2a", 0, 0, 0.6419], ["S", "2a", 0, 0, 0.475], ["S", "2a", 0, 0, 0.806], ["S", "4b", 0, 0.5, 0.1449]], "relaxed_in": "r²SCAN+rVV10", "starting_structure": "a calculated one from the Alexandria database"}, "ground_state": {"method": "r²SCAN+rVV10", "program": "our DFT code", "energy_above_hull_meV_per_atom": 72, "magnetic_order": "none"}, "notes_on_the_results": {"notes": ["No conductivity was calculated, since the Boltzmann equation needs every phonon to be real.", "There are imaginary modes at 2 of the 4 wavevectors that were calculated. The lowest calculated mode is 72i cm⁻¹ at q = (1/2, 1/2, 0). It has 71% of its kinetic energy on S and 26% on Sr. S moves furthest. So the crystal would distort at 0 K, unless zero-point motion prevents it. Heat can make such a structure stable, which harmonic phonons can't show.", "The remaining notes are on the crystal's structure and ground state.", "At its size, the gap in r²SCAN+rVV10 is typically 20 to 40% too narrow, by our tests, and can be under half the real one."]}, "run_times": {"this_property": ["Our DFT code, r²SCAN+rVV10 single point (7 atoms, 200 k-points): 19 s on 4 vCPUs (Intel Xeon).", "Our DFT code, r²SCAN+rVV10 single point, 39 runs: from 10 s (7 atoms, 200 k-points) to 20 s (14 atoms, 100 k-points) on 16 vCPUs (AMD EPYC), summing to 9.9 min.", "Our DFT code, r²SCAN DFPT permittivity and Born charges with their ground state (7 atoms, 147 k-points, further k-points of its own for the field's response): 24 s on 16 vCPUs (AMD EPYC).", "phonopy, phonon spectrum and thermal properties from given force constants (7 atoms): 2 s on 4 vCPUs (Intel Xeon).", "phonopy, phonon density of states from given force constants (7 atoms): 1 s on 4 vCPUs (Intel Xeon).", "Together these used 2.8 vCPU-hours."]}}